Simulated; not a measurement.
{"formula": "LiPb2SbSe4", "space_group": "Imma", "property": "optical response and colour of a metal", "method": {"name": "r²SCAN+rVV10", "program": "dft", "known_error": "In our tests on 21 metals, its reflectance near 633 nm missed the measured one by 4 percentage points in the median, but by 19 to 28 in copper, TiN and AuAl₂, and in an earlier test by 38 in VN."}, "notes": ["The spectrum is that of independent particles, without local fields or spin–orbit coupling. The free electrons' damping isn't calculated, but taken as 0.1 eV. The transitions between bands are smeared by 0.1 eV, and their lifetimes, which would smooth peaks and dips, are left out.", "A reflectance is a flat surface's at normal incidence, and the colour is that of its mirror reflection in daylight. They and ε are means over polarisations. The film is free-standing and has that mean ε, and the sunlight is AM1.5G. The sphere is far smaller than the wavelength, and a value for a range is a mean over photon energy.", "The remaining notes are on the crystal's structure and ground state.", "The ground state's two gaps alone don't show whether spin–orbit coupling has inverted the bands."], "caution": "Some of these results are doubtful; see the notes after them.", "values": {"unscreened_plasma_energy_of_free_electrons_eV": null, "polarisation_of_plasmon_and_onset": "none, as they are those of the mean ε", "lowest_plasmon_eV": null, "interband_onset_eV": null, "reflectance_percent": {"450 nm": 56, "550 nm": 55, "633 nm": 56, "650 nm": 56}, "permittivity_at_633_nm": {"ε1": 13, "ε2": 28}, "interband_ε2": {"0.5 eV": 4.1, "0.75 eV": 6.5, "1 eV": 10, "1.25 eV": 15, "1.5 eV": 18, "2 eV": 27, "3 eV": 16, "5 eV": 7.5}, "colour_CIELAB": {"L*": 79, "a*": 0, "b*": 0, "C*": 0}, "sunlight_absorbed_by_an_opaque_piece_percent": 48, "daylight_through_a_10_nm_film_percent": 16, "width_of_hyperbolic_range_eV": 0.0, "absorption_of_a_small_sphere_in_water_um2_per_um3": {"400 to 700 nm": 11, "700 to 1350 nm": 2.0}, "mean_interband_ε2_from_800_to_2500_nm": 11}, "structure": {"cell": {"a": 8.332, "b": 8.434, "c": 11.708}, "sites": [["Li", "4a", 0, 0, 0], ["Pb", "4b", 0, 0, 0.5], ["Pb", "4c", 0.25, 0.25, 0.25], ["Sb", "4d", 0.25, 0.25, 0.75], ["Se", "8h", 0, 0.0126, 0.7618], ["Se", "8i", 0.2346, 0.25, 0.9933]], "relaxed_in": "r²SCAN+rVV10", "starting_structure": "a calculated one from the Alexandria database"}, "ground_state": {"method": "r²SCAN+rVV10", "program": "dft", "energy_above_hull_meV_per_atom": 30, "magnetic_order": "none"}, "notes_on_the_results": {"notes": ["In this method it is a semimetal, whose few free carriers depend on how the Fermi level is smeared. Their plasma energy comes out about 0.2 eV (0.2 along a, 0.3 along b and 0.2 along c), which is too rough to count as a value, and the plasmon gets none either.", "Up to 8 eV, the mean ε₂ of the transitions between bands has a local peak of 30 at 1.8 eV. It is already over 1 at 0.3 eV, the lowest energy that is looked at, so no onset is given.", "At 633 nm, by axis, ε is 22 + 25i along a, 18 + 23i along b and −1.2 + 35i along c. Depending on the polarisation, it reflects 53% along a, 51% along b and 63% along c, a contrast of 11 points by the unrounded values.", "The absorption of a small sphere of it in water has no strong, clear peak between 0.5 and 5 eV, but rises to 71 μm² per μm³ by 5 eV. The sphere's plasmon needs ε₁ near −3.5 and a small ε₂.", "From 1.92 eV to 2.66 eV, ε₁ is negative for one polarisation and positive for another, and that is the widest of several such stretches. But to count as hyperbolic it has to be larger in size than ε₂ in both, and no such range is 0.05 eV wide. Within that stretch it comes nearest at 2.58 eV, where ε is 2.2 + 26i along a, 2.3 + 25i along b and −1.5 + 19i along c.", "The remaining notes are on the crystal's structure and ground state.", "The ground state's bands, in r²SCAN+rVV10, touch or overlap only slightly, and that functional can close a real gap."]}, "run_times": {"this_property": ["r²SCAN+rVV10 single point with independent-particle optics (16 atoms, 144 k-points, 72-point k-mesh for the optics, 223 bands, k·p interpolation between the k-points): 57 s on 16 vCPUs (Intel Xeon)."]}}